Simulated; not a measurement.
{"formula": "Ag5CuCl8", "space_group": "I-4", "property": "magnetic ground state among collinear orders", "method": {"name": "r²SCAN+U+rVV10 (U = 3 eV on Cu)", "program": "dft", "known_error": "It can choose the wrong order, or give one to a crystal that really has none, and on three antiferromagnets of divalent Cu in our tests, r²SCAN with a U made the strongest coupling 1.3 to 1.9 times the measured one. Its competing phases and elements may have used any of our builds. Put on one zero, their energies agreed within 0.13 meV per atom in nine of ten, but about one magnetic run in fifty ended in another state."}, "notes": ["The moments are spins alone, and a site's is that within a sphere whose radius is about 0.4 of its atom's shortest bond.", "A label such as Ag1 counts that element's sites, in the structure's order."], "caution": "Some of these results are doubtful; see the notes after them.", "structure": {"cell": {"a": 8.794, "c": 8.012}, "sites": [["Ag", "2a", 0, 0, 0], ["Ag", "8g", 0.2076, 0.2615, 0.6077], ["Cu", "2c", 0, 0.5, 0.25], ["Cl", "8g", 0.0285, 0.2539, 0.3376], ["Cl", "8g", 0.054, 0.2712, 0.8859]], "relaxed_in": "r²SCAN+U+rVV10 (U = 3 eV on Cu)", "starting_structure": "a calculated one from the Alexandria database"}, "values": {"magnetic_order": "ferromagnetic", "kind_of_order_is_decided_in_this_method": true, "net_moment_μB_per_formula_unit": 1.68, "magnetisation_T": 0.063, "site_moments_μB": {"Ag1": 0.04, "Ag2": 0.09, "Cu": 0.53, "Cl1": 0.09, "Cl2": 0.07}, "spin_polarisation_at_fermi_level_percent": -24, "list_of_orders": [{"order": "parallel spins", "energy_meV_per_magnetic_atom": 0}, {"order": "spins opposed in half of the Cu–Cu pairs at 7.40 Å", "energy_meV_per_magnetic_atom": 9.9}, {"order": "spins opposed in 3/4 of the Cu–Cu pairs at 7.40 Å", "energy_meV_per_magnetic_atom": 10.4}, {"order": "spins opposed in all of the Cu–Cu pairs at 7.40 Å", "energy_meV_per_magnetic_atom": 10.8}]}, "ground_state": {"method": "r²SCAN+U+rVV10", "program": "dft", "energy_above_hull_meV_per_atom": 37}, "notes_on_the_results": {"notes": ["By their coarse meshes of k-points, the list's energies can be several meV off.", "The polarisation is averaged over about 0.1 eV, and is negative since it favours the minority spin.", "This is the lowest state found from 21 collinear starts. The list's distances and energies, per Cu, are from rougher runs with fewer k-points, on the structure relaxed from parallel spins. With the full k-points, and relaxed only where that promised a gain, the best other state lies 10.3 meV per Cu higher. The list leaves out the state without moments, which lies at +280.", "The electrons with a U may settle in several states, and this is the lowest that a search found in this cell.", "The ground state's Fermi level lies about 0.3 eV below a gap of about 2.2 eV, with 2 holes between them for every 14 atoms. It isn't a half-metal: the majority spin has a gap of 2.43 eV, but the Fermi level lies 0.11 eV below it.", "The crystal comes out as a metal with its U, which suits insulators: a U favours moments, and an order of charges or orbitals that would open a gap can be missed."]}}